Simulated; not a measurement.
{"formula": "Na2HI", "space_group": "P4/nmm", "property": "refractive index and optical absorption", "method": {"name": "r²SCAN by independent particles, moved to HSE06's gap, without excitons, local fields, phonons or spin–orbit coupling", "program": "dft", "known_error": "In our tests on 54 crystals with direct gaps over 1.2 eV, it missed the refractive index measured below the gap by 3% on average, while Abbe numbers were about a quarter too high, and absorption near the edge was often only half the measured."}, "notes": ["The onsets rest on HSE06's gap, which is too narrow in such halides, and leave out excitons, which lower a real edge and so take back part of that error. In our tests on five, that gap lay from 1.5 eV under the measured edge of absorption to 0.3 above it.", "Coordinates of k are in the reciprocal axes of the conventional cell.", "The remaining notes are on the crystal's structure and ground state.", "The gap in r²SCAN is typically 20 to 30% too narrow, by our tests."], "caution": "Some of these results are doubtful; see the notes after them.", "values": {"refractive_index_at_long_wavelengths": 1.79, "electronic_permittivity": 3.22, "refractive_index_at_589_nm": 1.84, "refractive_index_at_589_nm_by_polarisation": {"across c": 1.84, "along c": 1.85}, "birefringence_at_long_wavelengths": 0.003, "birefringence_at_589_nm": 0.005, "abbe_number": 23, "onset_of_direct_absorption_at_1_per_μm_eV": 5.05, "onset_above_band_gap_eV": 0.08, "onset_of_direct_absorption_at_10_per_μm_eV": 5.38, "direct_absorption_at_589_nm_per_μm": 0, "efficiency_of_an_ideal_solar_cell_0.5_μm_thick_by_direct_absorption_percent": 0.0}, "structure": {"origin_choice": 2, "cell": {"a": 4.532, "c": 9.167}, "sites": [["Na", "2a", 0.75, 0.25, 0], ["Na", "2c", 0.25, 0.25, 0.3257], ["H", "2c", 0.25, 0.25, 0.0761], ["I", "2c", 0.25, 0.25, 0.6783]], "relaxed_in": "r²SCAN", "starting_structure": "a calculated one from the Alexandria database"}, "ground_state": {"method": "r²SCAN", "program": "dft", "energy_above_hull_meV_per_atom": 17, "magnetic_order": "none"}, "notes_on_the_results": {"notes": ["Every transition is moved up by 0.35 eV, which makes the least direct gap 5.05 eV, as in HSE06. The band gap in HSE06 is 4.97 eV, and without phonons nothing is absorbed between the two.", "The transition across r²SCAN's least direct gap, at a point near k = (0.01, 0, 0.43), is allowed: its Kane energy 2|p|²/m is 1.69 eV, as a mean over polarisations (0.02 across c and 5.0 along c). Another strong transition lies only 0.12 eV higher, and isn't counted.", "Up to 12 eV, the mean ε₂, smoothed by 0.1 eV, has peaks of 7.2 at 6.8 eV and 6.2 at 7.8 eV.", "Spin–orbit coupling, which is left out, narrows the least direct gap by 0.16 eV, and may move the onsets by as much."]}, "run_times": {"this_property": ["HSE06 single point with band energies (8 atoms, 32 k-points, bands at 4 k-points): 6 s on 16 vCPUs (AMD EPYC).", "r²SCAN single point with independent-particle optics (8 atoms, 100 k-points, 50-point k-mesh for the optics, 72 bands, k·p interpolation between the k-points): 47 s on 4 vCPUs (Intel Xeon).", "r²SCAN single point with independent-particle optics (8 atoms, 100 k-points, 1 k-point for the optics, 21 empty bands): 9 s on 4 vCPUs (Intel Xeon).", "Together these used 5.3 vCPU-minutes."]}}